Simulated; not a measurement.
{"formula": "Cs3HTe", "space_group": "Pm-3m", "property": "electric field gradients and quadrupole couplings", "method": {"name": "r²SCAN+rVV10", "program": "dft", "known_error": "In our tests on 74 crystals, 83 quadrupole couplings of various elements lay typically 10% from the measured ones, and within 25% four times in five, though small ones can be far off."}, "notes": ["The gradients are for atoms at rest. Vzz is the tensor's principal value of largest size. A coupling is the size of eQVzz/h, for the isotope's tabulated quadrupole moment Q (Stone, IAEA, INDC(NDS)-0833, 2021).", "Spin–orbit coupling is left out, which can move the gradients at and beside Te. In our tests it moved some heavy elements' by next to nothing, and Bi's in Bi₂Se₃ by over half.", "Our tests had no ²H.", "The remaining notes are on the crystal's structure and ground state.", "The gap in r²SCAN+rVV10 is typically 20 to 30% too narrow, by our tests.", "With spin–orbit coupling a gap in r²SCAN+rVV10 is usually too narrow, so it needn't be nearer the real one than the gap without."], "structure": {"cell": {"a": 5.815}, "sites": [["Cs", "3c", 0, 0.5, 0.5], ["H", "1b", 0.5, 0.5, 0.5], ["Te", "1a", 0, 0, 0]], "relaxed_in": "r²SCAN+rVV10", "starting_structure": "a calculated one from the Open Quantum Materials Database"}, "values": {"sites": {"Cs": {"Vzz_1e21_V_per_m2": -4.65, "asymmetry": 0.0, "Vzz_axis": "along ⟨100⟩ (towards a neighbouring H)", "isotope": "133Cs", "quadrupole_coupling_size_MHz": 0.386, "highest_NQR_line_MHz": 0.083}, "H": {"Vzz_1e21_V_per_m2": 0.0}, "Te": {"Vzz_1e21_V_per_m2": 0.0}}}, "ground_state": {"method": "r²SCAN+rVV10", "program": "dft", "energy_above_hull_meV_per_atom": 12, "magnetic_order": "none"}, "notes_on_the_results": {"notes": ["Among the atoms of Cs, Vzz lies along 3 different directions.", "The remaining notes are on the crystal's structure and ground state.", "The crystal's relaxation began in space group Pnma with 20 atoms in the primitive cell, and ended within 0.03 Å of the higher symmetry of space group Pm-3m.", "The crystal lies 12 meV per atom above another structure of this formula, one from Alexandria in space group P6_3/mmc."]}, "run_times": {"this_property": ["r²SCAN+rVV10 single point with electric field gradients (5 atoms, 256 k-points): 8 s on 4 vCPUs (Intel Xeon)."]}}